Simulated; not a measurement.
{"formula": "Ti2Rh3Ir3", "space_group": "Pmmm", "property": "electric field gradients and quadrupole couplings", "method": {"name": "r²SCAN", "program": "dft", "known_error": "These runs use's own PAW data, which differ from the ground state's."}, "notes": ["The gradients are for atoms at rest. Vzz is the tensor's principal value of largest size. A coupling is the size of eQVzz/h, for the isotope's tabulated quadrupole moment Q (Stone, IAEA, INDC(NDS)-0833, 2021). A site's number counts its element's sites in the structure's order.", "Spin–orbit coupling is left out, which can move the gradients at and beside Ir. In our tests it moved some heavy elements' by next to nothing, and Bi's in Bi₂Se₃ by over half."], "caution": "Some of these results are doubtful; see the notes after them.", "structure": {"cell": {"a": 3.832, "b": 3.844, "c": 7.662}, "sites": [["Ti", "2q", 0, 0, 0.2495], ["Rh", "1e", 0, 0.5, 0], ["Rh", "2t", 0.5, 0.5, 0.2494], ["Ir", "1b", 0.5, 0, 0], ["Ir", "1d", 0.5, 0, 0.5], ["Ir", "1g", 0, 0.5, 0.5]], "relaxed_in": "r²SCAN", "starting_structure": "a calculated one from the Alexandria database"}, "values": {"sites": {"Ti": {"Vzz_1e21_V_per_m2": 0.54, "asymmetry": 0.99, "isotope": "49Ti", "quadrupole_coupling_size_MHz": 3.2, "highest_NQR_line_MHz": 0.614}, "Rh1": {"Vzz_1e21_V_per_m2": -2.93, "asymmetry": 0.4}, "Rh2": {"Vzz_1e21_V_per_m2": -2.5, "asymmetry": 0.15}, "Ir1": {"Vzz_1e21_V_per_m2": -7.79, "asymmetry": 0.06, "Vzz_axis": "along b", "isotope": "191Ir", "quadrupole_coupling_size_MHz": 154, "highest_NQR_line_MHz": 76.9}, "Ir2": {"Vzz_1e21_V_per_m2": -5.67, "asymmetry": 0.67, "Vzz_axis": "along b", "isotope": "191Ir", "quadrupole_coupling_size_MHz": 112, "highest_NQR_line_MHz": 60.0}, "Ir3": {"Vzz_1e21_V_per_m2": -4.98, "asymmetry": 0.56, "Vzz_axis": "along a", "isotope": "191Ir", "quadrupole_coupling_size_MHz": 98.3, "highest_NQR_line_MHz": 51.6}}}, "ground_state": {"method": "r²SCAN", "program": "dft", "energy_above_hull_meV_per_atom": 1, "magnetic_order": "none"}, "notes_on_the_results": {"notes": ["By Löwdin's projections in the DFT code, Ir1's d orbitals hold 7.93 electrons, and dxy + dx²−y² − (dxz + dyz)/2 − dz² is +0.06, with z along the axis of Vzz; Ir2's d orbitals hold 7.92 electrons, and dxy + dx²−y² − (dxz + dyz)/2 − dz² is +0.08, with z along the axis of Vzz; Ir3's d orbitals hold 7.91 electrons, and dxy + dx²−y² − (dxz + dyz)/2 − dz² is +0.07, with z along the axis of Vzz. These counts move charge from anions to cations, so they compare only between sites with like neighbours, and to about 0.03 electron. A positive imbalance makes Vzz more positive, but uneven p orbitals, which aren't counted, often outweigh it.", "The gradient at Ir1, Ir2 and Ir3 is less sure than the known error says.", "At Ti, Rh1 and Rh2, a coarser mesh of k-points may change the gradient by up to a quarter, or by 0.04 × 10²¹ V/m² where it is small.", "Where the asymmetry is near 1, Vzz's sign and axis say little."]}, "run_times": {"this_property": ["r²SCAN single point with electric field gradients (8 atoms, 3,564 k-points): 2.2 min on 4 vCPUs (Intel Xeon).", "r²SCAN single point with electric field gradients on a coarser k-mesh as a check (8 atoms, 1,584 k-points): 51 s on 4 vCPUs (Intel Xeon).", "r²SCAN single point (8 atoms, 800 k-points): 29 s on 4 vCPUs (AMD EPYC).", "Together these used 14 vCPU-minutes."]}}